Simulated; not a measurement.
{"formula": "ZnCoTeO6", "space_group": "P-31c", "property": "electric field gradients and quadrupole couplings", "method": {"name": "r²SCAN+U (U = 2.3 eV on Co)", "program": "dft", "known_error": "In our tests on 74 crystals, none a known magnet or with a U, 83 quadrupole couplings lay typically 10% from the measured ones, but small ones can be far off, and in four salts with nearly degenerate d orbitals Fe's Mössbauer splittings were mostly 1.6 to 3 times too large."}, "notes": ["The gradients are for atoms at rest. Vzz is the tensor's principal value of largest size. A coupling is the size of eQVzz/h, for the isotope's tabulated quadrupole moment Q (Stone, IAEA, INDC(NDS)-0833, 2021).", "Spin–orbit coupling is left out, which can move the gradients at and beside Te. In our tests it moved some heavy elements' by next to nothing, and Bi's in Bi₂Se₃ by over half.", "The gradients are those of the magnetic state, whose order, uneven filling of the orbitals or slight distortion can give a site a gradient or an asymmetry that the structure's symmetry forbids. Where it makes a site's atoms differ, the largest is given. An NQR line leaves out the hyperfine field of that order, which would split it.", "The remaining notes are on the crystal's structure and ground state.", "In our tests on oxides, the gap in r²SCAN with a U missed measured ones by 0.5 eV on average, and was about as often too wide as too narrow.", "r²SCAN+U can choose the wrong magnetic order, or give one to a crystal that really has none."], "caution": "The crystal's structure or ground state is in some doubt; see the notes after the results.", "structure": {"cell": {"a": 4.941, "c": 8.939}, "sites": [["Zn", "2b", 0, 0, 0], ["Co", "2c", "1/3", "2/3", 0.25], ["Te", "2d", "2/3", "1/3", 0.25], ["O", "12i", 0.0088, 0.3588, 0.135]], "relaxed_in": "r²SCAN+U (U = 2.3 eV on Co)", "starting_structure": "a calculated one from the Alexandria database"}, "values": {"sites": {"Zn": {"Vzz_1e21_V_per_m2": -1.09, "asymmetry": 0.0, "isotope": "67Zn", "quadrupole_coupling_size_MHz": 3.22, "highest_NQR_line_MHz": 0.966}, "Co": {"Vzz_1e21_V_per_m2": 13.6, "asymmetry": 0.02, "Vzz_axis": "along c", "isotope": "59Co", "quadrupole_coupling_size_MHz": 138, "highest_NQR_line_MHz": 29.6}, "Te": {"Vzz_1e21_V_per_m2": 5.49, "asymmetry": 0.0}, "O": {"Vzz_1e21_V_per_m2": -13.1, "asymmetry": 0.32, "isotope": "17O", "quadrupole_coupling_size_MHz": 8.12, "highest_NQR_line_MHz": 2.39}}}, "ground_state": {"method": "r²SCAN+U", "program": "dft", "energy_above_hull_meV_per_atom": 60, "magnetic_order": "antiferromagnetic"}, "notes_on_the_results": {"notes": ["By Löwdin's projections, Co's d orbitals hold 7.06 electrons, and dxy + dx²−y² − (dxz + dyz)/2 − dz² is +0.43, with z along the axis of Vzz. These counts move charge from anions to cations, so they compare only between sites with like neighbours, and to about 0.03 electron. A positive imbalance makes Vzz more positive, but uneven p orbitals, which aren't counted, often outweigh it.", "The remaining notes are on the crystal's structure and ground state.", "The electrons with a U may settle in several states, and this is the lowest that a search found in this cell."]}, "run_times": {"this_property": ["r²SCAN+U single point with electric field gradients (36 atoms, 160 k-points, spin-polarised): 2.0 min on 16 vCPUs (AMD EPYC).", "r²SCAN+U single point (36 atoms, 160 k-points, spin-polarised): 2.1 min on 16 vCPUs (AMD EPYC).", "Together these used 66 vCPU-minutes."]}}